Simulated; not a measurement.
{"formula": "K7(P6O18)(NO3)·H2O", "space_group": "P1", "property": "electric field gradients and quadrupole couplings", "method": {"name": "r²SCAN", "program": "dft", "known_error": "In our tests on 74 crystals, 83 quadrupole couplings of various elements lay typically 10% from the measured ones, and within 25% four times in five, though small ones can be far off."}, "notes": ["The gradients are for atoms at rest. Vzz is the tensor's principal value of largest size. A coupling is the size of eQVzz/h, for the isotope's tabulated quadrupole moment Q (Stone, IAEA, INDC(NDS)-0833, 2021). A site's number counts its element's sites in the structure's order.", "Our tests had no ²H, and no ¹⁴N in a molecule. Where water or a CH₃, NH₃ or NH₄ group turns, a measured coupling is an average, and can be far smaller.", "The remaining notes are on the crystal's structure and ground state.", "The gap in r²SCAN is typically 20 to 30% too narrow, by our tests."], "caution": "Some of these results are doubtful; see the notes after them.", "values": {"sites": {"K1": {"Vzz_1e21_V_per_m2": -0.99, "asymmetry": 0.28, "isotope": "39K", "quadrupole_coupling_size_MHz": 1.44, "highest_NQR_line_MHz": 0.729}, "K2": {"Vzz_1e21_V_per_m2": 1.57, "asymmetry": 0.91, "isotope": "39K", "quadrupole_coupling_size_MHz": 2.29, "highest_NQR_line_MHz": 1.29}, "K3": {"Vzz_1e21_V_per_m2": 1.9, "asymmetry": 0.32, "isotope": "39K", "quadrupole_coupling_size_MHz": 2.77, "highest_NQR_line_MHz": 1.41}, "K4": {"Vzz_1e21_V_per_m2": -1.55, "asymmetry": 0.82, "isotope": "39K", "quadrupole_coupling_size_MHz": 2.26, "highest_NQR_line_MHz": 1.25}, "K5": {"Vzz_1e21_V_per_m2": -0.92, "asymmetry": 0.87, "isotope": "39K", "quadrupole_coupling_size_MHz": 1.35, "highest_NQR_line_MHz": 0.754}, "K6": {"Vzz_1e21_V_per_m2": 2.22, "asymmetry": 0.56, "isotope": "39K", "quadrupole_coupling_size_MHz": 3.24, "highest_NQR_line_MHz": 1.7}, "K7": {"Vzz_1e21_V_per_m2": 1.27, "asymmetry": 0.17, "isotope": "39K", "quadrupole_coupling_size_MHz": 1.86, "highest_NQR_line_MHz": 0.934}, "P1": {"Vzz_1e21_V_per_m2": -8.59, "asymmetry": 0.57}, "P2": {"Vzz_1e21_V_per_m2": -8.39, "asymmetry": 0.57}, "P3": {"Vzz_1e21_V_per_m2": -7.96, "asymmetry": 0.5}, "P4": {"Vzz_1e21_V_per_m2": -7.71, "asymmetry": 0.52}, "P5": {"Vzz_1e21_V_per_m2": -8.34, "asymmetry": 0.59}, "P6": {"Vzz_1e21_V_per_m2": -8.67, "asymmetry": 0.55}, "N": {"Vzz_1e21_V_per_m2": 0.3, "asymmetry": 0.91, "Vzz_axis": "at 82° to its shortest bond (to O)", "isotope": "14N", "quadrupole_coupling_size_MHz": 0.151, "highest_NQR_line_MHz": 0.147}, "H1": {"Vzz_1e21_V_per_m2": 3.49, "asymmetry": 0.12, "isotope": "2H", "quadrupole_coupling_size_MHz": 0.241, "highest_NQR_line_MHz": 0.188}, "H2": {"Vzz_1e21_V_per_m2": 3.81, "asymmetry": 0.13, "isotope": "2H", "quadrupole_coupling_size_MHz": 0.263, "highest_NQR_line_MHz": 0.206}, "O1": {"Vzz_1e21_V_per_m2": 7.45, "asymmetry": 0.2, "isotope": "17O", "quadrupole_coupling_size_MHz": 4.61, "highest_NQR_line_MHz": 1.37}, "O2": {"Vzz_1e21_V_per_m2": 7.91, "asymmetry": 0.05, "isotope": "17O", "quadrupole_coupling_size_MHz": 4.89, "highest_NQR_line_MHz": 1.47}, "O3": {"Vzz_1e21_V_per_m2": 12.5, "asymmetry": 0.55, "isotope": "17O", "quadrupole_coupling_size_MHz": 7.75, "highest_NQR_line_MHz": 2.21}, "O4": {"Vzz_1e21_V_per_m2": 7.9, "asymmetry": 0.09, "isotope": "17O", "quadrupole_coupling_size_MHz": 4.89, "highest_NQR_line_MHz": 1.46}, "O5": {"Vzz_1e21_V_per_m2": 7.77, "asymmetry": 0.18, "isotope": "17O", "quadrupole_coupling_size_MHz": 4.81, "highest_NQR_line_MHz": 1.43}, "O6": {"Vzz_1e21_V_per_m2": 21.3, "asymmetry": 0.91, "isotope": "17O", "quadrupole_coupling_size_MHz": 13.2, "highest_NQR_line_MHz": 3.54}, "O7": {"Vzz_1e21_V_per_m2": 13.5, "asymmetry": 0.45, "isotope": "17O", "quadrupole_coupling_size_MHz": 8.36, "highest_NQR_line_MHz": 2.42}, "O8": {"Vzz_1e21_V_per_m2": 21.4, "asymmetry": 0.8, "isotope": "17O", "quadrupole_coupling_size_MHz": 13.3, "highest_NQR_line_MHz": 3.62}, "O9": {"Vzz_1e21_V_per_m2": 12.6, "asymmetry": 0.53, "isotope": "17O", "quadrupole_coupling_size_MHz": 7.78, "highest_NQR_line_MHz": 2.22}, "O10": {"Vzz_1e21_V_per_m2": 12.8, "asymmetry": 0.51, "isotope": "17O", "quadrupole_coupling_size_MHz": 7.92, "highest_NQR_line_MHz": 2.27}, "O11": {"Vzz_1e21_V_per_m2": 13.5, "asymmetry": 0.45, "isotope": "17O", "quadrupole_coupling_size_MHz": 8.38, "highest_NQR_line_MHz": 2.43}, "O12": {"Vzz_1e21_V_per_m2": 7.78, "asymmetry": 0.16, "isotope": "17O", "quadrupole_coupling_size_MHz": 4.82, "highest_NQR_line_MHz": 1.44}, "O13": {"Vzz_1e21_V_per_m2": 7.84, "asymmetry": 0.1, "isotope": "17O", "quadrupole_coupling_size_MHz": 4.85, "highest_NQR_line_MHz": 1.45}, "O14": {"Vzz_1e21_V_per_m2": 12.7, "asymmetry": 0.51, "isotope": "17O", "quadrupole_coupling_size_MHz": 7.87, "highest_NQR_line_MHz": 2.25}, "O15": {"Vzz_1e21_V_per_m2": 7.78, "asymmetry": 0.02, "isotope": "17O", "quadrupole_coupling_size_MHz": 4.81, "highest_NQR_line_MHz": 1.44}, "O16": {"Vzz_1e21_V_per_m2": 7.57, "asymmetry": 0.1, "isotope": "17O", "quadrupole_coupling_size_MHz": 4.69, "highest_NQR_line_MHz": 1.4}, "O17": {"Vzz_1e21_V_per_m2": 7.69, "asymmetry": 0.1, "isotope": "17O", "quadrupole_coupling_size_MHz": 4.76, "highest_NQR_line_MHz": 1.43}, "O18": {"Vzz_1e21_V_per_m2": -13.6, "asymmetry": 0.87, "isotope": "17O", "quadrupole_coupling_size_MHz": 8.4, "highest_NQR_line_MHz": 2.27}, "O19": {"Vzz_1e21_V_per_m2": 7.95, "asymmetry": 0.22, "isotope": "17O", "quadrupole_coupling_size_MHz": 4.92, "highest_NQR_line_MHz": 1.46}, "O20": {"Vzz_1e21_V_per_m2": 7.95, "asymmetry": 0.24, "isotope": "17O", "quadrupole_coupling_size_MHz": 4.92, "highest_NQR_line_MHz": 1.46}, "O21": {"Vzz_1e21_V_per_m2": 21.9, "asymmetry": 0.74, "isotope": "17O", "quadrupole_coupling_size_MHz": 13.6, "highest_NQR_line_MHz": 3.75}, "O22": {"Vzz_1e21_V_per_m2": 7.57, "asymmetry": 0.12, "isotope": "17O", "quadrupole_coupling_size_MHz": 4.69, "highest_NQR_line_MHz": 1.4}}}, "structure": {"cell": {"a": 6.528, "b": 9.693, "c": 9.736, "alpha": 75.78, "beta": 73.18, "gamma": 73.64}, "sites": [["K", "1a", 0, 0, 0], ["K", "1a", 0.0392, 0.605, 0.3833], ["K", "1a", 0.5325, 0.2915, 0.2764], ["K", "1a", 0.5677, 0.9016, 0.6722], ["K", "1a", 0.6001, 0.7415, 0.1142], ["K", "1a", 0.7806, 0.4559, 0.8372], ["K", "1a", 0.9422, 0.1798, 0.5723], ["P", "1a", 0.1019, 0.3104, 0.1317], ["P", "1a", 0.1059, 0.754, 0.744], ["P", "1a", 0.2102, 0.5918, 0.0165], ["P", "1a", 0.349, 0.3139, 0.651], ["P", "1a", 0.4636, 0.1523, 0.9228], ["P", "1a", 0.4681, 0.5939, 0.5358], ["N", "1a", 0.1107, 0.9456, 0.3624], ["H", "1a", 0.5111, 0.9724, 0.2898], ["H", "1a", 0.7475, 0.9447, 0.3117], ["O", "1a", 0.0385, 0.7038, 0.0924], ["O", "1a", 0.0936, 0.3362, 0.2779], ["O", "1a", 0.0982, 0.4627, 0.0163], ["O", "1a", 0.1258, 0.9073, 0.723], ["O", "1a", 0.134, 0.3806, 0.6115], ["O", "1a", 0.1745, 0.8724, 0.2633], ["O", "1a", 0.2235, 0.6891, 0.5945], ["O", "1a", 0.2382, 1.0031, 0.3915], ["O", "1a", 0.2734, 0.6533, 0.8442], ["O", "1a", 0.2939, 0.2504, 0.8229], ["O", "1a", 0.3473, 0.2165, 0.0721], ["O", "1a", 0.4222, 0.5304, 0.0616], ["O", "1a", 0.4473, 0.998, 0.9448], ["O", "1a", 0.4712, 0.439, 0.648], ["O", "1a", 0.4774, 0.5711, 0.3882], ["O", "1a", 0.5105, 0.2001, 0.5711], ["O", "1a", 0.6358, 0.6553, 0.5612], ["O", "1a", 0.6656, 0.9614, 0.2379], ["O", "1a", 0.6817, 0.1904, 0.8639], ["O", "1a", 0.8861, 0.7182, 0.8002], ["O", "1a", 0.9134, 0.9631, 0.435], ["O", "1a", 0.9356, 0.2458, 0.1094]], "relaxed_in": "r²SCAN", "starting_structure": "a measured one from the Crystallography Open Database"}, "ground_state": {"method": "r²SCAN", "program": "dft", "energy_above_hull_meV_per_atom": 12, "magnetic_order": "none"}, "notes_on_the_results": {"notes": ["By Löwdin's projections, N's p orbital along the axis of Vzz holds 0.98 electrons, and the two across it 1.07 each on average. These counts move charge from anions to cations, so they compare only between sites with like neighbours, and to about 0.03 electron. In our tests an imbalance of under 0.2 electron followed the gradient poorly.", "Where the asymmetry is near 1, Vzz's sign and axis say little."]}, "run_times": {"this_property": ["r²SCAN single point with electric field gradients (38 atoms, 90 k-points): 36 s on 16 vCPUs (AMD EPYC).", "r²SCAN single point (38 atoms, 90 k-points): 55 s on 16 vCPUs (AMD EPYC).", "Together these used 24 vCPU-minutes."]}}